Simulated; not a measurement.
{"formula": "Y3Ag4SnS8", "space_group": "R-3m", "property": "plasma frequency and Fermi velocity", "method": {"name": "r²SCAN", "program": "The DFT code and BoltzTraP2 26.3.1", "known_error": "In our tests on 28 metals, its plasma frequencies missed the measured ones by 13% in the median and were mostly too high, most of all in the magnets Fe and FeSn, at 1.7 and 2.6 times the measured."}, "notes": ["BoltzTraP2 interpolated the bands from 77 irreducible k-points. The sums over the Fermi surface are at 300 K, without spin–orbit coupling. The plasma frequency is Drude's, unscreened. All electrons are taken to have one mean free path λ, which isn't calculated. Correlations that make electrons heavier are left out."], "values": {"plasma_frequency_eV": 2.22, "rms_fermi_velocity_1e5_m_per_s": 6.61, "resistivity_times_mean_free_path_1e-16_ohm_m2": 68.1, "lowest_plasma_frequency_eV": 1.56, "highest_plasma_frequency_eV": 2.48, "resistivity_times_mean_free_path_along_best_axis_1e-16_ohm_m2": 55.6, "resistivity_times_mean_free_path_along_worst_axis_1e-16_ohm_m2": 123}, "structure": {"cell": {"a": 7.967, "c": 18.53}, "sites": [["Ag", "3a", 0, 0, 0], ["Ag", "9e", 0.5, 0, 0], ["Y", "9d", 0.5, 0, 0.5], ["Sn", "3b", 0, 0, 0.5], ["S", "6c", 0, 0, 0.2466], ["S", "18h", 0.1655, 0.8345, 0.581]], "relaxed_in": "r²SCAN", "starting_structure": "a calculated one from the Alexandria database"}, "ground_state": {"method": "r²SCAN", "program": "dft", "energy_above_hull_meV_per_atom": 43, "magnetic_order": "none"}, "notes_on_the_results": {"notes": ["The plasma frequency is 2.48 eV in the ab plane and 1.56 along c, with a root mean square of 2.22. On their own k-mesh, these sums have 0.092 states per eV and atom at the Fermi level.", "The resistivity times λ is 55.6 × 10⁻¹⁶ Ω m² in the ab plane and 123 along c, with a harmonic mean of 68.1.", "The remaining notes are on the crystal's structure and ground state.", "The ground state's Fermi level lies about 0.7 eV below a gap of about 1.0 eV, with 1 hole between them for every 16 atoms."]}, "run_times": {"this_property": ["r²SCAN single point with band energies, 3 runs (16 atoms, 5×5×5 k-mesh): from 6 s (bands at 77 k-points) to 49 s (bands at 320 k-points) on 16 vCPUs, summing to 81 s.", "BoltzTraP2, band interpolation and Boltzmann transport, 2 runs (16 atoms, 1 band): 2 s (32 irreducible k-points) and 3 s (77 irreducible k-points) on 4 vCPUs (AMD EPYC).", "Together these used 22 vCPU-minutes."]}}